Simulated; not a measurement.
{"formula": "GdHBrF", "space_group": "R-3m", "property": "electric field gradients and quadrupole couplings", "method": {"name": "r²SCAN+rVV10", "program": "dft", "known_error": "In our tests on 74 crystals, none a known magnet or with a U, 83 quadrupole couplings lay typically 10% from the measured ones, but small ones can be far off, and in four salts with nearly degenerate d orbitals Fe's Mössbauer splittings were mostly 1.6 to 3 times too large."}, "notes": ["The gradients are for atoms at rest. Vzz is the tensor's principal value of largest size. A coupling is the size of eQVzz/h, for the isotope's tabulated quadrupole moment Q (Stone, IAEA, INDC(NDS)-0833, 2021).", "Spin–orbit coupling is left out, which can move the gradients at and beside Gd. In our tests it moved some heavy elements' by next to nothing, and Bi's in Bi₂Se₃ by over half.", "The gradient at Gd is less sure than the known error says: in our tests on three metals, Gd's was 0.4 to 1.6 times the measured one.", "The gradients are those of the magnetic state, whose order, uneven filling of the orbitals or slight distortion can give a site a gradient or an asymmetry that the structure's symmetry forbids. Where it makes a site's atoms differ, the largest is given. An NQR line leaves out the hyperfine field of that order, which would split it.", "Our tests had no ²H.", "The remaining notes are on the crystal's structure and ground state.", "The gap of a halide in r²SCAN+rVV10 is typically 25 to 35% too narrow, by our tests.", "r²SCAN+rVV10 can choose the wrong magnetic order, or give one to a crystal that really has none."], "values": {"sites": {"Gd": {"Vzz_1e21_V_per_m2": 6.13, "asymmetry": 0.0, "isotope": "155Gd", "quadrupole_coupling_size_MHz": 188, "highest_NQR_line_MHz": 94.2}, "H": {"Vzz_1e21_V_per_m2": -0.5, "asymmetry": 0.0, "isotope": "2H", "quadrupole_coupling_size_MHz": 0.035, "highest_NQR_line_MHz": 0.026}, "Br": {"Vzz_1e21_V_per_m2": 0.91, "asymmetry": 0.01, "Vzz_axis": "along c (towards a neighbouring F)", "isotope": "79Br", "quadrupole_coupling_size_MHz": 6.78, "highest_NQR_line_MHz": 3.39}, "F": {"Vzz_1e21_V_per_m2": 1.47, "asymmetry": 0.0}}}, "structure": {"cell": {"a": 3.838, "c": 31.765}, "sites": [["Gd", "6c", 0, 0, 0.1119], ["H", "6c", 0, 0, 0.4469], ["Br", "6c", 0, 0, 0.2834], ["F", "6c", 0, 0, 0.1865]], "relaxed_in": "r²SCAN+rVV10", "starting_structure": "a calculated one, made by putting other elements into a structure from the Materials Project or the Crystallography Open Database and relaxing it with the learned potential PET-OMat"}, "ground_state": {"method": "r²SCAN+rVV10", "program": "dft", "energy_above_hull_meV_per_atom": 38, "magnetic_order": "antiferromagnetic"}, "notes_on_the_results": {"notes": ["By Löwdin's projections, Br's p orbital along the axis of Vzz holds 1.77 electrons, and the two across it 1.78 each on average. These counts move charge from anions to cations, so they compare only between sites with like neighbours, and to about 0.03 electron. In our tests an imbalance of under 0.2 electron followed the gradient poorly."]}, "run_times": {"this_property": ["r²SCAN+rVV10 single point with electric field gradients (32 atoms, 128 k-points, spin-polarised): 51 s on 16 vCPUs (AMD EPYC).", "r²SCAN+rVV10 single point (32 atoms, 128 k-points, spin-polarised): 2.1 min on 16 vCPUs (Intel Xeon).", "Together these used 48 vCPU-minutes."]}}